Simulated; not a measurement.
{"formula": "SrCl6F2", "space_group": "P-1", "property": "electric field gradients and quadrupole couplings", "method": {"name": "r²SCAN+rVV10", "program": "dft", "known_error": "In our tests on 74 crystals, 83 quadrupole couplings of various elements lay typically 10% from the measured ones, and within 25% four times in five, though small ones can be far off."}, "notes": ["The gradients are for atoms at rest. Vzz is the tensor's principal value of largest size. A coupling is the size of eQVzz/h, for the isotope's tabulated quadrupole moment Q (Stone, IAEA, INDC(NDS)-0833, 2021). A site's number counts its element's sites in the structure's order.", "The remaining notes are on the crystal's structure and ground state.", "The gap of a halide in r²SCAN+rVV10 is typically 25 to 35% too narrow, by our tests."], "caution": "The crystal's structure or ground state is in some doubt; see the notes after the results.", "values": {"sites": {"Sr": {"Vzz_1e21_V_per_m2": 14.7, "asymmetry": 0.3, "isotope": "87Sr", "quadrupole_coupling_size_MHz": 109, "highest_NQR_line_MHz": 18.0}, "Cl1": {"Vzz_1e21_V_per_m2": 52.5, "asymmetry": 0.01, "Vzz_axis": "towards a neighbouring Cl", "isotope": "35Cl", "quadrupole_coupling_size_MHz": 104, "highest_NQR_line_MHz": 51.9}, "Cl2": {"Vzz_1e21_V_per_m2": 50.7, "asymmetry": 0.13, "Vzz_axis": "towards a neighbouring Cl", "isotope": "35Cl", "quadrupole_coupling_size_MHz": 100, "highest_NQR_line_MHz": 50.2}, "Cl3": {"Vzz_1e21_V_per_m2": 54.4, "asymmetry": 0.04, "Vzz_axis": "towards a neighbouring Cl", "isotope": "35Cl", "quadrupole_coupling_size_MHz": 108, "highest_NQR_line_MHz": 53.8}, "F": {"Vzz_1e21_V_per_m2": 2.97, "asymmetry": 0.8}}}, "structure": {"cell": {"a": 4.021, "b": 4.334, "c": 15.324, "alpha": 77.28, "beta": 74.34, "gamma": 58.28}, "sites": [["Sr", "1a", 0, 0, 0], ["Cl", "2i", -0.14, 0.8467, 0.6979], ["Cl", "2i", 0.4691, 0.2106, 0.5251], ["Cl", "2i", 0.0832, 0.6244, 0.8142], ["F", "2i", 0.3678, 0.3544, 0.951]], "relaxed_in": "r²SCAN+rVV10", "starting_structure": "a calculated one from the Alexandria database"}, "ground_state": {"method": "r²SCAN+rVV10", "program": "dft", "energy_above_hull_meV_per_atom": 106, "magnetic_order": "none"}, "notes_on_the_results": {"notes": ["By Löwdin's projections, Cl1's p orbital along the axis of Vzz holds 1.11 electrons, and the two across it 1.98 each on average; Cl2's p orbital along the axis of Vzz holds 1.10 electrons, and the two across it 1.94 each on average; Cl3's p orbital along the axis of Vzz holds 1.05 electrons, and the two across it 1.95 each on average. These counts move charge from anions to cations, so they compare only between sites with like neighbours, and to about 0.03 electron. In our tests such counts followed large changes of a gradient, but not always those of about 10%.", "The remaining notes are on the crystal's structure and ground state.", "The crystal's relaxation moved far from the starting structure.", "Started from a learned potential's guess instead, DFT relaxes the crystal into another form, with space group P-1 and 23.81 Å³ per atom, which is 43 meV per atom lower.", "Another structure of this formula, one from Alexandria in space group P-1 too but with its atoms arranged differently, lies 43 meV per atom below the crystal."]}, "run_times": {"this_property": ["r²SCAN+rVV10 single point with electric field gradients (9 atoms, 180 k-points): 15 s on 16 vCPUs (Intel Xeon).", "r²SCAN+rVV10 single point (9 atoms, 180 k-points): 13 s on 16 vCPUs (Intel Xeon).", "Together these used 7.5 vCPU-minutes."]}}